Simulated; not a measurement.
{"formula": "Na3LaBi2S6", "space_group": "C2/m", "property": "band gap under pressure", "method": {"name": "r²SCAN, from cells of slightly less and more volume with the shape and atoms relaxed, at 0 K", "program": "dft", "known_error": "In our tests of r²SCAN on nine mostly stiff crystals without moments, the gap's dE/d ln V was on average 1.0 eV from the measured one and its dE/dP 7 meV per GPa, though a soft crystal's error per GPa can be many times that."}, "notes": ["The slopes leave out spin–orbit coupling, which can change them.", "The remaining notes are on the crystal's structure and ground state.", "Without spin–orbit coupling, the gap in r²SCAN of a compound of Pb, Bi or Po can be far wider than the real one, as it is in PbTe and Bi₂Te₃.", "With spin–orbit coupling a gap in r²SCAN is usually too narrow, so it needn't be nearer the real one than the gap without."], "caution": "Some of these results are doubtful; see the notes after them.", "values": {"gap_slope_with_pressure_meV_per_GPa": 9.8, "gap_slope_with_log_volume_eV": -0.41, "least_direct_gap_slope_with_log_volume_eV": -1.03, "hydrostatic_bulk_modulus_GPa": 42.1}, "structure": {"cell": {"a": 7.108, "b": 12.315, "c": 7.106, "beta": 109.43}, "sites": [["Na", "2a", 0, 0, 0], ["Na", "4g", 0, 0.33, 0], ["La", "2d", 0, 0.5, 0.5], ["Bi", "4h", 0, 0.1665, 0.5], ["S", "4i", 0.2405, 0, 0.7395], ["S", "8j", 0.2485, 0.3303, 0.7376]], "relaxed_in": "r²SCAN", "starting_structure": "a calculated one from the Alexandria database"}, "ground_state": {"method": "r²SCAN", "program": "dft", "energy_above_hull_meV_per_atom": 0, "band_gap_eV": 2.63, "band_gap_with_spin_orbit_eV": 1.96, "magnetic_order": "none"}, "notes_on_the_results": {"notes": ["With 2% less and more volume (steps of 0.02 in ln V), and the shape and atoms relaxed, the pressure changes by +0.88 and −0.80 GPa, which is a bulk modulus of 42.1 GPa. Each 1% of volume changes a by 0.24%, b by 0.24% and c by 0.48%, and the angles too.", "The r²SCAN gap changes by +7 meV when squeezed and by −9 meV when stretched, so dE/d ln V is −0.41 eV and dE/dP is 9.8 meV per GPa.", "The least direct gap changes by +20 meV when squeezed and by −21 meV when stretched, so its dE/d ln V is −1.03 eV and its dE/dP is 24.3 meV per GPa.", "A slope of under 1 eV in the volume is within the method's error, so even its sign is unsure."]}, "run_times": {"this_property": ["r²SCAN relaxation in a fixed cell, 7 runs (12 atoms, 135 k-points): from 12 s (1 step) to 27 s (4 steps) on 16 vCPUs (Intel Xeon), summing to 2.3 min.", "r²SCAN single point with band energies, 3 runs (12 atoms, 36 k-points, bands at 28 k-points): 17 to 18 s each on 4 vCPUs (Intel Xeon), summing to 53 s.", "Together these used 40 vCPU-minutes."]}}